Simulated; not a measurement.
{"formula": "NaMg2NpO6", "space_group": "R3", "property": "Mössbauer parameters", "of": {"nucleus": "237Np"}, "method": {"name": "r²SCAN", "program": "dft", "known_error": "In our tests its isomer shifts missed 6 measured ones by 6 mm/s on average, of a range of 92."}, "notes": ["The parameters are for atoms at rest. They are calculated with harder PAW data than usual. Velocities are for the γ ray of 59.54 keV. The coupling is eQVzz, for the ground level's tabulated quadrupole moment Q of +3886 mb (Stone, IAEA, INDC(NDS)-0833, 2021).", "The isomer shift is against NpAl₂, from the density at the nucleus by a straight line that is fitted to the measured shifts of 6 sites. So few sites, of which only one is in a metal, make the known error itself unsure. The one of Np(VI) was missed by 16 mm/s when it was left out of the fit. We haven't compared this nucleus's calculated couplings with measured ones.", "Spin–orbit coupling is left out, which can move the gradients at and beside Np. In our tests it moved some heavy elements' by next to nothing, and Bi's in Bi₂Se₃ by over half.", "The remaining notes are on the crystal's structure and ground state.", "Where empty 5f levels set the gap, that in r²SCAN can be far narrower than a hybrid functional's, and we haven't tested it against measurement.", "With spin–orbit coupling a gap in r²SCAN is usually too narrow, so it needn't be nearer the real one than the gap without."], "structure": {"cell": {"a": 5.374, "c": 14.543}, "sites": [["Na", "3a", 0, 0, 0], ["Mg", "3a", 0, 0, 0.2063], ["Mg", "3a", 0, 0, 0.7231], ["Np", "3a", 0, 0, 0.519], ["O", "9b", 0.0048, 0.3428, 0.7854], ["O", "9b", 0.0718, 0.7087, 0.2738]], "relaxed_in": "r²SCAN", "starting_structure": "a calculated one from the Alexandria database"}, "values": {"sites": {"Np": {"isomer_shift_mm_per_s": -84, "quadrupole_coupling_mm_per_s": 27.88, "Vzz_1e21_V_per_m2": 14.2, "asymmetry": 0, "Vzz_axis": "along c"}}}, "ground_state": {"method": "r²SCAN", "program": "dft", "energy_above_hull_meV_per_atom": 93, "magnetic_order": "none"}, "run_times": {"this_property": ["r²SCAN single point with electric field gradients (10 atoms, 7×7×7 k-mesh, 800 eV cutoff): 81 s on 4 vCPUs (Intel Xeon)."]}}